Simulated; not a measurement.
{"material": "amorphous Si₈₉B₁₁ oxynitride with 87% N", "family": "silicate glasses and oxynitrides", "design": {"base": "Si", "second": "B", "second_percent": 11, "third": null, "third_percent": 0, "fourth": null, "fourth_percent": 0, "nitrogen": 87}, "nominal_atomic_percent": {"B": 4.67, "N": 50.06, "O": 7.48, "Si": 37.79}, "method": "One cell of this glass, which learned potentials quenched from the melt and DFT then relaxed. One cell's values scatter about the glass's. Springs kept the hot anions from pairing. So fast a quench leaves more disorder than a real glass has, and the composition may really crystallise or unmix. VASP then calculated the cells in r²SCAN+rVV10 at one k-point, without spin. A cell counts as relaxed if no force is over 0.15 eV/Å. A learned potential proposes how the ions follow a strain or a field, and directions in which it slides are pinned. That can leave one cell's modulus a fifth too high. The moduli are Voigt's averages, an upper bound. Neighbours are counted within 1.32 times the cation's usual distance to its three nearest anions, and their means are over the cations. The mean bond length averages each kind of bond's median. The formation energy is from the elements' crystals and molecules, whose runs had their own cutoff and k-meshes, with no correction. The electrons' responses are plain r²SCAN's. The spectrum is of independent electrons on a finer mesh, with the empty bands raised by HSE06's shift. Tauc's line is fitted where α is 30,000 to 200,000 per cm, and no gap is given where it ends well below the cells' lowest transitions. The index is at 633 nm, from ε∞ in a finite field, with that spectrum's dispersion.", "check_against_measurements": {"summary": "Against measurements on dense films and bulk glasses of oxides and oxynitrides, this method's mean error, and its root-mean-square error in a change, were: density 1% low and 5% (45 cases); Young's modulus 18% low and 21% (29 cases); index 1% high and 3% (34 cases); dielectric constant κ 3% low and 37% (76 cases); Tauc gap 13% low and 23% (31 cases, and 1 with no value). Over amorphous materials of all sorts, they were 1% high and 2% for 50 bond lengths, and 1% high and 13% for 53 coordination numbers. No formation energy or thermal conductivity was compared.", "properties": {"density": {"bar": "met", "least_change_taken_as_resolved": "12%"}, "Young's modulus": {"bar": "missed, with an error in a change of 21% (23% among films), against a bar of 11% and 64% for predicting no change", "least_change_taken_as_resolved": "26%"}, "refractive index": {"bar": "missed, with an error in a change of 4.1% among films, against a bar of 3.5% and 19% for predicting no change", "least_change_taken_as_resolved": "7%"}, "dielectric constant κ": {"bar": "missed, with an error in a change of 37% (45% among films), against a bar of 15% and 90% for predicting no change", "least_change_taken_as_resolved": "57%"}, "Tauc gap": {"bar": "missed, with an error in a change of 23%, against a bar of 9% and 39% for predicting no change", "least_change_taken_as_resolved": "26%"}, "mean bond length": {"bar": "missed, with an error in a change of 2.7% among films, against a bar of 2% and 22% for predicting no change", "least_change_taken_as_resolved": "4%"}, "mean coordination number": {"bar": "missed, with an error in a change of 13% (15% among films), against a bar of 10% and 69% for predicting no change", "least_change_taken_as_resolved": "17%"}}}, "atoms_in_the_cell": {"B": 4, "N": 48, "O": 8, "Si": 37}, "density_g_per_cm3": 2.903, "youngs_modulus_gpa": 227.573, "mean_coordination": 3.902, "mean_bond_length_angstrom": 1.708, "formation_energy_ev_per_atom": -1.296, "static_dielectric_constant": 7.457, "refractive_index": 1.952, "tauc_gap_ev": 4.41, "bulk_modulus_gpa": 155.02, "shear_modulus_gpa": 90.643, "electronic_dielectric_constant": 3.713, "hse06_gap_between_levels_at_gamma_ev": 4.368, "failures": [], "structure_from_the_learned_potential": {"cubic_cell_side_angstrom": 10.249, "positions_angstrom": {"B": [[10.019, 2.052, 8.761], [0.831, 4.904, 6.893], [2.807, 4.184, 1.162], [1.784, 0.525, 9.471]], "N": [[3.808, 9.735, 1.711], [8.184, 8.105, 4.654], [9.936, 5.735, 0.521], [4.507, 7.192, 2.761], [3.115, 2.161, 7.927], [2.114, 0.225, 6.063], [7.257, 6.44, 2.349], [9.939, 4.679, 6.086], [7.424, 9.542, 8.296], [3.302, 3.144, 4.515], [2.516, 9.518, 9.339], [2.297, 1.429, 0.191], [0.288, 9.517, 3.875], [5.13, 9.781, 4.136], [0.701, 7.731, 5.945], [7.461, 1.185, 3.263], [8.404, 4.586, 8.554], [6.088, 3.279, 9.705], [0.656, 0.862, 8.592], [6.992, 0.539, 5.928], [9.16, 7.844, 2.12], [4.66, 5.076, 5.979], [7.619, 7.235, 9.913], [2.558, 5.909, 4.517], [6.953, 9.365, 2.083], [8.581, 1.884, 8.269], [8.579, 7.138, 7.203], [5.094, 0.614, 9.794], [5.09, 8.431, 9.475], [5.87, 7.828, 6.182], [3.302, 4.047, 10.001], [10.139, 8.3, 8.848], [5.381, 5.8, 0.514], [9.548, 10.036, 6.443], [4.771, 4.771, 2.92], [2.354, 5.473, 1.751], [4.769, 10.113, 7.134], [0.518, 3.231, 9.237], [7.305, 5.433, 5.875], [0.503, 5.739, 8.046], [2.742, 8.599, 4.212], [2.762, 3.054, 1.992], [2.295, 1.011, 3.238], [5.315, 5.913, 8.361], [1.217, 8.217, 1.242], [0.428, 3.23, 3.73], [5.998, 3.0, 4.613], [5.032, 1.773, 2.112]], "O": [[8.479, 2.671, 5.342], [6.501, 3.275, 7.148], [2.034, 6.837, 9.728], [2.098, 4.492, 6.699], [0.484, 2.236, 6.324], [3.27, 7.282, 6.702], [7.442, 1.403, 0.661], [9.635, 0.135, 1.505]], "Si": [[4.903, 4.628, 9.598], [8.092, 0.485, 1.84], [2.318, 7.387, 5.347], [5.644, 6.016, 2.148], [4.042, 8.759, 3.134], [0.107, 7.28, 7.472], [5.966, 0.341, 2.893], [1.89, 10.071, 4.349], [2.349, 2.781, 9.291], [4.744, 6.562, 6.864], [8.527, 6.652, 1.066], [4.039, 9.528, 0.048], [3.126, 1.286, 1.743], [5.698, 9.584, 5.769], [8.152, 0.472, 7.22], [3.379, 0.829, 7.083], [4.729, 3.17, 3.452], [0.675, 0.742, 6.86], [5.888, 6.949, 9.642], [5.877, 1.86, 0.413], [10.005, 3.188, 5.199], [3.129, 4.553, 5.449], [0.074, 9.033, 2.206], [1.287, 6.46, 0.921], [6.098, 4.193, 5.859], [1.943, 2.721, 3.48], [8.611, 5.282, 6.987], [7.256, 1.839, 4.776], [8.395, 8.168, 8.725], [7.706, 8.022, 2.952], [9.718, 8.822, 5.189], [7.399, 3.196, 8.498], [3.395, 5.874, 3.042], [9.981, 4.784, 9.291], [1.385, 8.337, 9.765], [5.725, 9.785, 8.606], [7.391, 7.153, 5.845]]}}, "structure_relaxed_by_dft": {"cubic_cell_side_angstrom": 10.25, "positions_angstrom": {"B": [[10.019, 2.043, 8.766], [0.837, 4.886, 6.897], [2.808, 4.191, 1.166], [1.787, 0.523, 9.466]], "N": [[3.83, 9.739, 1.722], [8.184, 8.101, 4.657], [9.944, 5.743, 0.519], [4.524, 7.191, 2.784], [3.114, 2.157, 7.926], [2.117, 0.221, 6.059], [7.268, 6.437, 2.353], [9.944, 4.666, 6.093], [7.423, 9.538, 8.289], [3.301, 3.142, 4.511], [2.518, 9.517, 9.35], [2.3, 1.432, 0.179], [0.283, 9.517, 3.875], [5.128, 9.778, 4.142], [0.698, 7.73, 5.939], [7.444, 1.193, 3.25], [8.406, 4.585, 8.566], [6.079, 3.284, 9.706], [0.653, 0.855, 8.589], [6.996, 0.541, 5.918], [9.161, 7.854, 2.116], [4.666, 5.076, 5.981], [7.624, 7.234, 9.913], [2.56, 5.9, 4.53], [6.959, 9.363, 2.082], [8.58, 1.884, 8.265], [8.576, 7.14, 7.208], [5.099, 0.613, 9.802], [5.094, 8.432, 9.484], [5.87, 7.825, 6.185], [3.302, 4.055, 10.005], [10.143, 8.299, 8.848], [5.398, 5.797, 0.521], [9.545, 10.03, 6.438], [4.774, 4.775, 2.927], [2.368, 5.484, 1.755], [4.777, 10.121, 7.134], [0.522, 3.228, 9.231], [7.312, 5.431, 5.877], [0.498, 5.732, 8.042], [2.729, 8.589, 4.201], [2.743, 3.055, 1.985], [2.288, 1.011, 3.235], [5.3, 5.923, 8.368], [1.224, 8.223, 1.249], [0.424, 3.239, 3.724], [5.996, 2.998, 4.614], [5.019, 1.785, 2.106]], "O": [[8.473, 2.676, 5.33], [6.505, 3.278, 7.152], [2.038, 6.84, 9.728], [2.106, 4.475, 6.707], [0.481, 2.224, 6.299], [3.268, 7.287, 6.699], [7.434, 1.407, 0.656], [9.631, 0.144, 1.51]], "Si": [[4.898, 4.641, 9.599], [8.085, 0.489, 1.836], [2.311, 7.385, 5.346], [5.651, 6.013, 2.158], [4.041, 8.759, 3.143], [0.111, 7.276, 7.471], [5.945, 0.33, 2.878], [1.884, 10.07, 4.347], [2.352, 2.787, 9.287], [4.745, 6.564, 6.864], [8.534, 6.655, 1.067], [4.04, 9.528, 0.053], [3.114, 1.296, 1.736], [5.705, 9.586, 5.771], [8.151, 0.474, 7.214], [3.391, 0.843, 7.058], [4.73, 3.169, 3.456], [0.675, 0.737, 6.857], [5.893, 6.951, 9.647], [5.867, 1.867, 0.412], [9.998, 3.192, 5.193], [3.136, 4.542, 5.46], [0.075, 9.042, 2.208], [1.295, 6.465, 0.925], [6.104, 4.191, 5.858], [1.936, 2.722, 3.476], [8.619, 5.276, 6.996], [7.253, 1.837, 4.766], [8.399, 8.174, 8.728], [7.71, 8.022, 2.953], [9.716, 8.82, 5.19], [7.397, 3.196, 8.506], [3.399, 5.878, 3.057], [9.988, 4.781, 9.295], [1.384, 8.344, 9.767], [5.727, 9.787, 8.608], [7.391, 7.147, 5.846]]}}, "run_times": ["melt and quench on the learned potential PET-MAD-S 1.6 (with VASP's single points, to correct its pressure), 6 runs (97 to 101 atoms): 4,628 to 10,215 s each on 4 vCPUs (AMD EPYC, Intel Xeon).", "r²SCAN+rVV10 relaxation in VASP, 6 runs (97 to 101 atoms): 220 to 420 s each on 16 vCPUs (AMD EPYC, Intel Xeon).", "r²SCAN response to a field in VASP, 4 runs (97 to 101 atoms): 523 to 797 s each on 16 vCPUs (AMD EPYC, Intel Xeon).", "r²SCAN+rVV10 force constants in VASP, 4 runs (97 to 101 atoms): 372 to 592 s each on 16 vCPUs (AMD EPYC, Intel Xeon).", "r²SCAN+rVV10 elastic constants in VASP, 6 runs (97 to 101 atoms): 273 to 778 s each on 16 vCPUs (AMD EPYC, Intel Xeon).", "HSE06 levels in VASP, 4 runs (97 to 101 atoms): 113 to 167 s each on 16 vCPUs (AMD EPYC, Intel Xeon).", "r²SCAN optical spectrum in VASP, 4 runs (97 to 101 atoms): 277 to 470 s each on 16 vCPUs (AMD EPYC, Intel Xeon)."]}